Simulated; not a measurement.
{"formula": "ScMgSn2", "space_group": "P4/mmm", "property": "optical response and colour of a metal", "method": {"name": "r²SCAN", "program": "dft", "known_error": "In our tests on 21 metals, its reflectance near 633 nm missed the measured one by 4 percentage points in the median, but by 19 to 28 in copper, TiN and AuAl₂, and in an earlier test by 38 in VN."}, "notes": ["The spectrum is that of independent particles, without local fields or spin–orbit coupling. The free electrons' damping isn't calculated, but taken as 0.1 eV. The transitions between bands are smeared by 0.1 eV, and their lifetimes, which would smooth peaks and dips, are left out.", "A reflectance is a flat surface's at normal incidence, and the colour is that of its mirror reflection in daylight. They and ε are means over polarisations. The film is free-standing and has that mean ε, and the sunlight is AM1.5G. The sphere is far smaller than the wavelength, and a value for a range is a mean over photon energy. The dip is the lowest clear local minimum from 390 to 750 nm, and its place is only rough.", "The lowest plasmon is taken as the first energy at which ε₁ rises through zero with an ε₂ under 2, or under 5 if that zero is sharp. The strongest peak of energy loss can lie far higher. Over 8 eV ε₁ often grazes zero, so the plasmon can be many eV wide, and another zero could have counted. Its energy hasn't been tested against measurement."], "values": {"unscreened_plasma_energy_of_free_electrons_eV": 6.29, "least_unscreened_plasma_energy_over_polarisations_eV": 5.45, "polarisation_of_plasmon_and_onset": "across c", "lowest_plasmon_eV": 13.68, "interband_onset_eV": null, "reflectance_percent": {"450 nm": 57, "550 nm": 60, "633 nm": 66, "650 nm": 67}, "permittivity_at_633_nm": {"ε1": -10, "ε2": 18}, "dip_in_reflectance": {"wavelength_nm": 410, "reflectance_percent": 51}, "interband_ε2": {"0.5 eV": 72, "0.75 eV": 53, "1 eV": 33, "1.25 eV": 29, "1.5 eV": 22, "2 eV": 17, "3 eV": 12, "5 eV": 7.8}, "plasmonic_quality_−ε1/ε2_at_633_nm": 0.56, "colour_CIELAB": {"L*": 82, "a*": 1, "b*": 4, "C*": 4}, "sunlight_absorbed_by_an_opaque_piece_percent": 31, "daylight_through_a_10_nm_film_percent": 24, "width_of_hyperbolic_range_eV": 0.0, "absorption_of_a_small_sphere_in_water_um2_per_um3": {"400 to 700 nm": 17, "700 to 1350 nm": 4.2}, "mean_interband_ε2_from_800_to_2500_nm": 39}, "structure": {"cell": {"a": 4.644, "c": 4.206}, "sites": [["Sc", "1a", 0, 0, 0], ["Mg", "1c", 0.5, 0.5, 0], ["Sn", "2e", 0, 0.5, 0.5]], "relaxed_in": "r²SCAN", "starting_structure": "a calculated one from the Alexandria database"}, "ground_state": {"method": "r²SCAN", "program": "dft", "energy_above_hull_meV_per_atom": 62, "magnetic_order": "none"}, "notes_on_the_results": {"notes": ["The free electrons' plasma energy is 6.29 eV (6.7 across c and 5.5 along c). The plasmon is given for light polarised across c, where the crystal conducts best. With the transitions between bands, the lowest plasmon lies at 13.68 eV, where that polarisation's ε₁ rises through zero and ε₂, with the free electrons' part, is 0.14.", "For light polarised across c, the ε₂ of the transitions between bands is already over 1 at 0.3 eV, the lowest energy that is looked at, so no onset is given. A clear window, in which it stays under 1 just above the plasmon, is looked for only where the plasmon lies under 5 eV.", "At 633 nm, by axis, ε is −13 + 16i across c and −4.1 + 22i along c. Depending on the polarisation, it reflects 70% across c and 59% along c, a contrast of 11 points.", "The absorption of a small sphere of it in water has no strong, clear peak between 0.5 and 5 eV, but rises to 58 μm² per μm³ by 5 eV. The sphere's plasmon needs ε₁ near −3.5 and a small ε₂.", "From 3.24 eV to 4.19 eV, ε₁ is negative for one polarisation and positive for another, and that is the widest of several such stretches. But to count as hyperbolic it has to be larger in size than ε₂ in both, and no such range is 0.05 eV wide. Within that stretch it comes nearest at 3.52 eV, where ε is −6.7 + 12i across c and 2.7 + 11i along c."]}, "run_times": {"this_property": ["r²SCAN single point with independent-particle optics (4 atoms, 640 k-points, 320-point k-mesh for the optics, 58 bands, k·p interpolation between the k-points): 23 s on 4 vCPUs (AMD EPYC)."]}}